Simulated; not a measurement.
{"formula": "Sr4PbCl10", "space_group": "I4/m", "property": "spin–orbit splittings at the band edges", "method": {"name": "r²SCAN with spin–orbit coupling", "program": "dft", "known_error": "In our tests on 11 semiconductors with no atom heavier than tellurium, r²SCAN's split-off energies were typically 5% under the measured ones (in Carrier and Wei, arXiv:cond-mat/0403409), while its gaps are usually too narrow, and its spin splittings have had only one test against measurement (Sakano et al., arXiv:1205.3005)."}, "notes": ["The bands, and so the gap, were made self-consistent with spin–orbit coupling, with no atom moved.", "The crystal has an inversion, which with time reversal keeps every level twofold, so no band's spins are split.", "The ground state's gap with the coupling is from another run, whose band edges were sought in another way.", "Coordinates of k are in the reciprocal axes of the conventional cell.", "The remaining notes are on the crystal's structure and ground state.", "Without spin–orbit coupling, the gap in r²SCAN+rVV10 of a halide of Tl or Pb is typically about 10% too narrow.", "With spin–orbit coupling a gap in r²SCAN+rVV10 is usually too narrow, so it needn't be nearer the real one than the gap without."], "structure": {"cell": {"a": 10.991, "c": 6.952}, "sites": [["Sr", "8h", 0.2, 0.4002, 0], ["Pb", "2a", 0, 0, 0], ["Cl", "4d", 0, 0.5, 0.25], ["Cl", "16i", 0.1002, 0.2002, 0.2502]], "relaxed_in": "r²SCAN+rVV10", "starting_structure": "a guess, made by putting other elements into another crystal's structure, and relaxing or resizing it with learned potentials"}, "values": {"r²SCAN_gap_without_the_coupling_eV": 5.11, "r²SCAN_gap_with_the_coupling_eV": 4.11, "valence_top_at": "zone-boundary point k = (0.5, 0.5, 0.5)", "conduction_bottom_at": "zone-boundary point k = (1, 0, 0)", "valence_spin_splitting_meV": 0, "valence_spin_splitting_coefficient_α_eV_Å": 0, "conduction_spin_splitting_meV": 0, "conduction_spin_splitting_coefficient_α_eV_Å": 0}, "ground_state": {"method": "r²SCAN+rVV10", "program": "dft", "energy_above_hull_meV_per_atom": 13, "magnetic_order": "none"}, "notes_on_the_results": {"notes": ["Without the coupling, the conduction edge at the zone-boundary point k = (0.5, 0.5, 0) has three levels within 521 meV. With it, the second pair of levels there lies 1.42 eV higher than the first, and the third 1.80 eV higher. The closest fit to one threefold level has a split-off energy of 1.57 eV. That doesn't count as a value, since levels so far apart may be unrelated, and fit by chance.", "Without the coupling, the valence edge isn't a threefold level that lies clear of the other bands, so it gets no split-off energy."]}, "run_times": {"this_property": ["r²SCAN single point, 2 runs (15 atoms): 12 s (32 k-points) and 20 s (96 k-points) on 4 vCPUs (Intel Xeon).", "r²SCAN single point with band energies, 2 runs (15 atoms, 32 k-points): 6 s (bands at 37 k-points) and 6 s (bands at 34 k-points) on 16 vCPUs (AMD EPYC).", "r²SCAN+SOC single point with band energies (15 atoms, 32 k-points, with a search for the band edges over many further k-points): 31 s on 16 vCPUs (Intel Xeon).", "Together these used 14 vCPU-minutes."]}}